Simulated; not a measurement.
{"formula": "Ra2Ru7O18", "space_group": "P-1", "property": "electric field gradients and quadrupole couplings", "method": {"name": "r²SCAN", "program": "dft", "known_error": "In our tests on 74 crystals, none a known magnet or with a U, 83 quadrupole couplings lay typically 10% from the measured ones, but small ones can be far off, and in four salts with nearly degenerate d orbitals Fe's Mössbauer splittings were mostly 1.6 to 3 times too large."}, "notes": ["The gradients are for atoms at rest. Vzz is the tensor's principal value of largest size. A coupling is the size of eQVzz/h, for the isotope's tabulated quadrupole moment Q (Stone, IAEA, INDC(NDS)-0833, 2021). A site's number counts its element's sites in the structure's order.", "We haven't compared a gradient at Ra with measurement, so the known error doesn't cover it.", "The gradients are those of the magnetic state, whose order, uneven filling of the orbitals or slight distortion can give a site a gradient or an asymmetry that the structure's symmetry forbids. Where it makes a site's atoms differ, the largest is given. An NQR line leaves out the hyperfine field of that order, which would split it.", "The values leave out spin–orbit coupling.", "The remaining notes are on the crystal's structure and ground state.", "Nearly all the compounds of Ra from which the hull is built are copies of like elements' compounds, so a missing competing phase is likelier than usual.", "The magnetic orders were compared without spin–orbit coupling, which is strong on Ru, and can change which is lowest.", "r²SCAN can choose the wrong magnetic order, or give one to a crystal that really has none."], "caution": "Some of these results are doubtful; see the notes after them.", "values": {"sites": {"Ra": {"Vzz_1e21_V_per_m2": 9.46, "asymmetry": 0.93}, "Ru1": {"Vzz_1e21_V_per_m2": 13.7, "asymmetry": 0.68, "isotope": "101Ru", "quadrupole_coupling_size_MHz": 152, "highest_NQR_line_MHz": 42.3}, "Ru2": {"Vzz_1e21_V_per_m2": -4.2, "asymmetry": 0.3, "isotope": "101Ru", "quadrupole_coupling_size_MHz": 46.7, "highest_NQR_line_MHz": 13.8}, "Ru3": {"Vzz_1e21_V_per_m2": -4.14, "asymmetry": 0.73, "isotope": "101Ru", "quadrupole_coupling_size_MHz": 46.0, "highest_NQR_line_MHz": 12.7}, "Ru4": {"Vzz_1e21_V_per_m2": -4.04, "asymmetry": 0.79, "isotope": "101Ru", "quadrupole_coupling_size_MHz": 44.9, "highest_NQR_line_MHz": 12.3}, "O1": {"Vzz_1e21_V_per_m2": 4.06, "asymmetry": 0.49, "Vzz_axis": "at 17° to its shortest bond (to Ru)", "isotope": "17O", "quadrupole_coupling_size_MHz": 2.51, "highest_NQR_line_MHz": 0.722}, "O2": {"Vzz_1e21_V_per_m2": 6.43, "asymmetry": 0.22, "Vzz_axis": "at 17° to its shortest bond (to Ru)", "isotope": "17O", "quadrupole_coupling_size_MHz": 3.98, "highest_NQR_line_MHz": 1.18}, "O3": {"Vzz_1e21_V_per_m2": 8.76, "asymmetry": 0.84, "Vzz_axis": "along b", "isotope": "17O", "quadrupole_coupling_size_MHz": 5.42, "highest_NQR_line_MHz": 1.47}, "O4": {"Vzz_1e21_V_per_m2": -6.5, "asymmetry": 0.76, "Vzz_axis": "at 89° to its shortest bond (to Ru)", "isotope": "17O", "quadrupole_coupling_size_MHz": 4.03, "highest_NQR_line_MHz": 1.11}, "O5": {"Vzz_1e21_V_per_m2": 4.23, "asymmetry": 0.86, "Vzz_axis": "at 34° to its shortest bond (to Ru)", "isotope": "17O", "quadrupole_coupling_size_MHz": 2.62, "highest_NQR_line_MHz": 0.709}, "O6": {"Vzz_1e21_V_per_m2": -6.82, "asymmetry": 0.51, "Vzz_axis": "at 82° to its shortest bond (to Ru)", "isotope": "17O", "quadrupole_coupling_size_MHz": 4.22, "highest_NQR_line_MHz": 1.21}, "O7": {"Vzz_1e21_V_per_m2": -3.47, "asymmetry": 0.48, "Vzz_axis": "at 70° to its shortest bond (to Ru)", "isotope": "17O", "quadrupole_coupling_size_MHz": 2.15, "highest_NQR_line_MHz": 0.618}, "O8": {"Vzz_1e21_V_per_m2": -6.34, "asymmetry": 0.59, "Vzz_axis": "at 88° to its shortest bond (to Ru)", "isotope": "17O", "quadrupole_coupling_size_MHz": 3.93, "highest_NQR_line_MHz": 1.11}, "O9": {"Vzz_1e21_V_per_m2": 7.41, "asymmetry": 0.3, "Vzz_axis": "at 23° to its shortest bond (to Ru)", "isotope": "17O", "quadrupole_coupling_size_MHz": 4.59, "highest_NQR_line_MHz": 1.35}}}, "structure": {"cell": {"a": 6.839, "b": 7.191, "c": 7.563, "alpha": 93.68, "beta": 93.87, "gamma": 115.42}, "sites": [["Ra", "2i", 0.3184, 0.6899, 0.1283], ["Ru", "1a", 0, 0, 0], ["Ru", "2i", 0.1764, 0.3825, 0.6977], ["Ru", "2i", 0.1939, 0.8741, 0.6806], ["Ru", "2i", 0.3927, 0.2772, 0.3827], ["O", "2i", 0.0839, 0.7685, 0.4462], ["O", "2i", 0.0865, 0.265, 0.9112], ["O", "2i", 0.0996, 0.5992, 0.7655], ["O", "2i", 0.1038, 0.1327, 0.2513], ["O", "2i", 0.2668, 0.9907, 0.9235], ["O", "2i", 0.2867, 0.1714, 0.6093], ["O", "2i", 0.3187, 0.511, 0.4854], ["O", "2i", 0.476, 0.5607, 0.8066], ["O", "2i", 0.4867, 0.9088, 0.6637]], "relaxed_in": "r²SCAN", "starting_structure": "a guess, made by putting other elements into another crystal's structure, with its cell estimated from like compounds, by learned potentials and a fit to DFT's volumes"}, "ground_state": {"method": "r²SCAN", "program": "dft", "energy_above_hull_meV_per_atom": 0, "magnetic_order": "antiferromagnetic"}, "notes_on_the_results": {"notes": ["By Löwdin's projections, O3's p orbital along the axis of Vzz holds 1.48 electrons, and the two across it 1.68 each on average; O6's p orbital along the axis of Vzz holds 1.73 electrons, and the two across it 1.59 each on average; O9's p orbital along the axis of Vzz holds 1.48 electrons, and the two across it 1.65 each on average. These counts move charge from anions to cations, so they compare only between sites with like neighbours, and to about 0.03 electron. In our tests such counts followed large changes of a gradient, but not always those of about 10%.", "Where the asymmetry is near 1, Vzz's sign and axis say little.", "The remaining notes are on the crystal's structure and ground state.", "A non-collinear magnetic order, of which none was calculated, is likely to be lower.", "The ground state's band edges weren't searched for again with spin–orbit coupling, so its gap with that may be too wide.", "Without a U, the gap in r²SCAN of a compound with moments on an open d shell can be several times too narrow."]}, "run_times": {"this_property": ["r²SCAN single point with electric field gradients (54 atoms, 72 k-points, spin-polarised): 4.8 min on 16 vCPUs (Intel Xeon).", "r²SCAN single point (54 atoms, 72 k-points, spin-polarised): 7.5 min on 16 vCPUs (Intel Xeon).", "Together these used 3.3 vCPU-hours."]}}